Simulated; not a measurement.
{"material": "KTa₀.₂₅Sb₀.₇₅O₃/AgTa₀.₂₅Nb₀.₇₅O₃ on NdGaO₃(001)", "family": "junctions of perovskite oxides", "design": {"substrate": "NdGaO3", "face": "001", "first": "KTa0.25Sb0.75O3", "second": "AgTa0.25Nb0.75O3"}, "junction": "KTa₀.₂₅Sb₀.₇₅O₃/AgTa₀.₂₅Nb₀.₇₅O₃ on NdGaO₃(001)", "structure": "perovskite", "substrate": "NdGaO₃", "face": "(001)", "method": {"program": "dft", "version": "0.2.0 for most permittivities and relaxations of superlattices", "settings": "PAW at 520 eV. Each layer is relaxed in r²SCAN as a strained bulk crystal. Its band edges are those of a dielectric-dependent hybrid, which is PBE0 with its share of exact exchange set once to the inverse of the layer's electronic permittivity in r²SCAN. r²SCAN adds the shifts from a finer k-mesh and from spin–orbit coupling. The potentials at the atoms of an r²SCAN superlattice line up the two layers, whose middles are held while the interfaces relax, and the barriers are the mean of its two interfaces'."}, "check_against_measurements": {"summary": "The barrier for holes was compared with five measured junctions (Schafranek et al., 2011; Treske et al., 2015; Baniecki et al., 2017; Kim et al., 2019; Hoffmann et al., 2026), which are too few for a verdict. Two of the five are photoemission values that their authors think 0.3 and 0.4 eV too small, and two more junctions were left out since laboratories disagree. Its mean error was 0.58 eV in a value, more than the measured values' mean size of 0.34 eV, and 0.43 eV in a change between two junctions, which beats predicting no change (0.73 eV) only through one of the five. Two barriers calculated as 1.1 eV were measured as 0.16 and 0.30 eV, and one calculated as −0.54 eV as 0.15 eV. HSE06, which hadn't been chosen beforehand, did better on the same five, with 0.37 eV in a value and 0.16 eV in a change. The barrier for electrons did worse than predicting no change, with a mean error of 1.2 eV on six junctions, whose values were derived from valence offsets and gaps, or from tunnelling fits that their authors call underestimates (Kim et al., 2017 and 2019; Cho et al., 2021). Alloys and the gaps are unchecked.", "properties": {"barrier for holes": {"bar": "missed, with too few cases, an error in a change of 0.43 eV, against a bar of 0.35 and 0.73 for predicting no change, and an error in a value of 0.58 eV, against a bar of 0.17", "least_change_taken_as_resolved": "0.75 eV"}}, "failed": {"barrier for electrons": "an error in a change of 0.83 eV, against a bar of 0.13 and 0.27 for predicting no change"}}, "warnings": "An alloy is one small ordered cell, the interfaces are undoped, and the atoms don't vibrate. Whether a layer could be grown, or would relax its strain, separate or take another structure, is untested. Each bulk layer keeps a centre of inversion, so a ferroelectric is calculated unpolarised. The superlattice's free planes can polarise. In five junctions with a titanate, barring their moves in the plane changed the r²SCAN line-up by up to 0.05 eV. Relaxed in the DFT code's r²SCAN, eleven alloys' lattice constants lay from 0.1% below to 0.8% above the interpolated ones, so an alloy's strains can be out by that much. Two B cations in equal amounts are in rock-salt order, whose gap may be far from a random alloy's. The layers share an AO plane at one interface and a BO₂ plane at the other, and the barriers are the mean of the two. Those planes leave no charge even where the cations' valences differ, so any electron gas is left out.", "definitions": "The barrier for electrons is the second layer's conduction edge less the first's, and that for holes is the first's valence edge less the second's. Of the four methods, the last is the result, and the only one that the check against measurements speaks of. The substrate only sets the lattice in the plane. Strain is positive under tension, against a lattice that in an alloy is interpolated linearly between calculated ones.", "barriers_from_the_first_layer_into_the_second_eV": {"r²SCAN": {"electrons": 0.239, "holes": -0.846}, "HSE06": {"electrons": 0.291, "holes": -0.867}, "dielectric-dependent hybrid": {"electrons": 0.033, "holes": -1.538}, "that hybrid with spin–orbit coupling": {"electrons": 0.013, "holes": -1.596}}, "calculated_alignment": "between straddling and staggered, as one barrier is under 0.1 eV", "layers": [{"material": "KTa₀.₂₅Sb₀.₇₅O₃", "is_an_ordered_model_of_an_alloy": true, "strains_along_the_cell_vectors_in_the_plane_percent": [-2.6, -2.6], "principal_strains_in_the_plane_percent": [-2.6, -2.6], "strain_along_the_growth_percent": 0.93, "mean_bonds_A": {"Ta–O": 1.962, "Sb–O": 1.957}, "mean_B_O_B_angles_degrees": {"in the plane": 176.5, "across the plane": 180.0}, "electronic_permittivity_r2scan": 4.02, "share_of_exact_exchange": 0.249, "orbitals_of_the_edges_r2scan": {"valence": {"O 2p": 0.999}, "conduction": {"O 2s": 0.207, "O 2p": 0.224, "Ta 6s": 0.03, "Ta 5d": 0.008, "Sb 5s": 0.514, "K 4s": 0.012}}, "gap_eV": {"r²SCAN": 2.105, "HSE06": 3.099, "dielectric-dependent hybrid": 3.834, "that hybrid with spin–orbit coupling": 3.837}, "structure_before_relaxing_A": {"symbols": ["O", "O", "O", "O", "O", "O", "O", "O", "O", "O", "O", "O", "Ta", "Sb", "Sb", "Sb", "K", "K", "K", "K"], "cell": [[5.47, 0.0, 0.0], [0.0, 5.47, 0.0], [0.0, 0.0, 8.068518]], "positions": [[1.23075, 1.50425, -0.201719], [3.96575, 1.23075, 0.201719], [1.50425, 4.23925, -0.201719], [4.23925, 3.96575, 0.201719], [0.273492, 0.0, 2.017129], [2.461508, 2.735, 2.017129], [1.23075, 1.50425, 4.235977], [3.96575, 1.23075, 3.83254], [1.50425, 4.23925, 4.235977], [4.23925, 3.96575, 3.83254], [-0.273492, 0.0, 6.051388], [3.008492, 2.735, 6.051388], [0.0, 0.0, 0.0], [2.735, 2.735, 0.0], [0.0, 0.0, 4.034259], [2.735, 2.735, 4.034259], [2.735, 0.0, 2.017129], [0.0, 2.735, 2.017129], [2.735, 0.0, 6.051388], [0.0, 2.735, 6.051388]]}, "structure_after_relaxing_A": {"symbols": ["O", "O", "O", "O", "O", "O", "O", "O", "O", "O", "O", "O", "Ta", "Sb", "Sb", "Sb", "K", "K", "K", "K"], "cell": [[5.47, 0.0, 0.0], [0.0, 5.47, 0.0], [-0.000627, 0.000676, 8.015961]], "positions": [[1.377775, 1.364503, 8.015697], [4.106143, 1.378384, 6.4e-05], [1.36323, 4.092292, 8.015898], [4.091598, 4.106173, 0.000264], [5e-05, 0.000229, 2.006381], [2.734554, 2.73515, 2.009742], [1.291177, 1.444345, 4.0083], [4.025677, 1.291822, 4.007815], [1.443696, 4.178854, 4.008147], [4.178196, 4.026331, 4.007661], [5.469322, 0.000447, 6.00958], [2.734819, 2.735527, 6.006219], [0.0, 0.0, 0.0], [2.735, 2.735, 0.0], [-0.000314, 0.000338, 4.007981], [2.734686, 2.735338, 4.007981], [2.73482, 3.4e-05, 2.007792], [-0.000208, 2.735013, 2.007846], [2.734552, 0.000643, 6.008169], [-0.000419, 2.735663, 6.008115]]}}, {"material": "AgTa₀.₂₅Nb₀.₇₅O₃", "is_an_ordered_model_of_an_alloy": true, "strains_along_the_cell_vectors_in_the_plane_percent": [-1.53, -1.53], "principal_strains_in_the_plane_percent": [-1.53, -1.53], "strain_along_the_growth_percent": 1.15, "mean_bonds_A": {"Ta–O": 1.983, "Nb–O": 1.986}, "mean_B_O_B_angles_degrees": {"in the plane": 156.0, "across the plane": 166.1}, "electronic_permittivity_r2scan": 6.97, "share_of_exact_exchange": 0.143, "orbitals_of_the_edges_r2scan": {"valence": {"O 2p": 0.417, "Ag 4d": 0.582}, "conduction": {"Ta 5d": 0.178, "Nb 4d": 0.815}}, "gap_eV": {"r²SCAN": 1.498, "HSE06": 2.523, "dielectric-dependent hybrid": 2.329, "that hybrid with spin–orbit coupling": 2.254}, "structure_before_relaxing_A": {"symbols": ["O", "O", "O", "O", "O", "O", "O", "O", "O", "O", "O", "O", "Ta", "Nb", "Nb", "Nb", "Ag", "Ag", "Ag", "Ag"], "cell": [[5.47, 0.0, 0.0], [0.0, 5.47, 0.0], [0.0, 0.0, 7.92902]], "positions": [[1.23075, 1.50425, -0.198224], [3.96575, 1.23075, 0.198224], [1.50425, 4.23925, -0.198224], [4.23925, 3.96575, 0.198224], [0.273502, 0.0, 1.982255], [2.461498, 2.735, 1.982255], [1.23075, 1.50425, 4.162734], [3.96575, 1.23075, 3.766286], [1.50425, 4.23925, 4.162734], [4.23925, 3.96575, 3.766286], [-0.273502, 0.0, 5.946765], [3.008502, 2.735, 5.946765], [0.0, 0.0, 0.0], [2.735, 2.735, 0.0], [0.0, 0.0, 3.96451], [2.735, 2.735, 3.96451], [2.735, 0.0, 1.982255], [0.0, 2.735, 1.982255], [2.735, 0.0, 5.946765], [0.0, 2.735, 5.946765]]}, "structure_after_relaxing_A": {"symbols": ["O", "O", "O", "O", "O", "O", "O", "O", "O", "O", "O", "O", "Ta", "Nb", "Nb", "Nb", "Ag", "Ag", "Ag", "Ag"], "cell": [[5.47, 0.0, 0.0], [-0.0, 5.47, 0.0], [-0.002688, -0.00256, 7.946417]], "positions": [[1.102079, 1.624955, 7.772806], [3.840871, 1.106638, 0.172753], [1.62644, 4.360803, 7.773664], [4.365233, 3.842485, 0.173611], [0.23394, 0.05515, 1.983735], [2.498995, 2.78955, 1.987419], [1.099452, 1.629659, 4.14666], [3.835333, 1.101928, 3.799765], [1.631979, 4.365513, 4.146652], [4.36786, 3.837781, 3.799757], [5.233372, -0.05771, 5.962682], [2.968316, 2.677891, 5.958998], [0.0, 0.0, 0.0], [2.735, 2.735, 0.0], [-0.001344, -0.00128, 3.973209], [2.733656, 2.73372, 3.973209], [2.731482, -0.052715, 1.988753], [0.004736, 2.684615, 1.989209], [2.735829, 0.050155, 5.957664], [-0.007424, 2.782826, 5.957208]]}}], "superlattice": {"thicknesses_A": {"AgTa₀.₂₅Nb₀.₇₅O₃": 21.9, "KTa₀.₂₅Sb₀.₇₅O₃": 26.1}, "atoms_held": [1, 3, 6, 8, 11, 14, 17, 20, 23, 26, 29, 31, 34, 36, 39, 42, 45, 48, 51, 53, 56, 59, 63, 66, 70, 73, 76, 79, 82, 85, 89, 92, 95, 98, 102, 105, 108, 111, 115, 118], "structure_before_relaxing_A": {"symbols": ["O", "O", "O", "O", "O", "O", "O", "O", "O", "O", "O", "O", "O", "O", "O", "O", "O", "O", "O", "O", "O", "O", "O", "O", "O", "O", "O", "O", "O", "O", "O", "O", "O", "Ta", "Ta", "Ta", "Nb", "Nb", "Nb", "Nb", "Nb", "Nb", "Nb", "Nb", "Ag", "Ag", "Ag", "Ag", "Ag", "Ag", "Ag", "Ag", "Ag", "Ag", "Ag", "O", "O", "O", "O", "O", "O", "O", "O", "O", "O", "O", "O", "O", "O", "O", "O", "O", "O", "O", "O", "O", "O", "O", "O", "O", "O", "O", "O", "O", "O", "O", "O", "O", "O", "O", "O", "O", "O", "O", "Ta", "Ta", "Ta", "Sb", "Sb", "Sb", "Sb", "Sb", "Sb", "Sb", "Sb", "Sb", "Sb", "K", "K", "K", "K", "K", "K", "K", "K", "K", "K", "K", "K", "K"], "cell": [[5.47, 0.0, 0.0], [-0.0, 5.47, 0.0], [-0.00943, -0.004843, 47.90452]], "positions": [[1.095337, 1.622672, 47.730909], [1.102079, 1.624955, 7.772806], [1.099391, 1.622395, 15.719223], [3.838183, 1.104078, 8.11917], [3.835495, 1.101518, 16.065587], [1.619698, 4.35852, 47.731767], [1.62644, 4.360803, 7.773664], [1.623752, 4.358243, 15.720081], [4.362545, 3.839925, 8.120028], [4.359857, 3.837365, 16.066445], [0.23394, 0.05515, 1.983735], [0.231252, 0.05259, 9.930152], [0.228564, 0.05003, 17.876569], [2.498995, 2.78955, 1.987419], [2.496307, 2.78699, 9.933836], [2.493619, 2.78443, 17.880253], [1.099452, 1.629659, 4.14666], [1.096764, 1.627099, 12.093077], [1.094076, 1.624539, 20.039494], [3.835333, 1.101928, 3.799765], [3.832645, 1.099368, 11.746182], [3.829957, 1.096808, 19.692599], [1.631979, 4.365513, 4.146652], [1.629291, 4.362953, 12.093069], [1.626603, 4.360393, 20.039486], [4.36786, 3.837781, 3.799757], [4.365172, 3.835221, 11.746174], [4.362484, 3.832661, 19.692591], [5.233372, 5.41229, 5.962682], [5.230684, 5.40973, 13.909099], [2.968316, 2.677891, 5.958998], [2.965628, 2.675331, 13.905415], [2.96294, 2.672771, 21.851832], [0.0, -0.0, -0.0], [5.467312, 5.46744, 7.946417], [5.464624, 5.46488, 15.892834], [2.732312, 2.73244, 7.946417], [2.729624, 2.72988, 15.892834], [5.468656, 5.46872, 3.973209], [5.465968, 5.46616, 11.919626], [5.46328, 5.4636, 19.866043], [2.733656, 2.73372, 3.973209], [2.730968, 2.73116, 11.919626], [2.72828, 2.7286, 19.866043], [2.731482, 5.417285, 1.988753], [2.728794, 5.414725, 9.93517], [2.726106, 5.412165, 17.881587], [0.004736, 2.684615, 1.989209], [0.002048, 2.682055, 9.935626], [-0.00064, 2.679495, 17.882043], [2.735829, 0.050155, 5.957664], [2.733141, 0.047595, 13.904081], [5.462576, 2.782826, 5.957208], [5.459888, 2.780266, 13.903625], [5.4572, 2.777706, 21.850042], [1.370853, 1.356956, 23.856373], [1.370226, 1.357632, 31.872334], [1.369599, 1.358308, 39.888295], [4.098594, 1.371513, 23.856701], [4.097967, 1.372189, 31.872662], [4.09734, 1.372865, 39.888623], [4.106143, 1.378384, 6.4e-05], [1.356308, 4.084745, 23.856574], [1.355681, 4.085421, 31.872535], [1.355054, 4.086097, 39.888496], [4.084049, 4.099302, 23.856901], [4.083422, 4.099978, 31.872862], [4.082795, 4.100654, 39.888823], [4.091598, 4.106173, 0.000264], [5.462501, 5.463358, 25.863018], [5.461874, 5.464034, 33.878979], [5.461247, 5.46471, 41.89494], [2.727005, 2.728279, 25.866379], [2.726378, 2.728955, 33.88234], [2.725751, 2.729631, 41.898301], [1.283628, 1.437474, 27.864937], [1.283001, 1.43815, 35.880898], [1.282374, 1.438826, 43.896859], [4.018128, 1.284951, 27.864452], [4.017501, 1.285627, 35.880413], [4.016874, 1.286303, 43.896374], [1.436147, 4.171983, 27.864784], [1.43552, 4.172659, 35.880745], [1.434893, 4.173335, 43.896706], [4.170647, 4.01946, 27.864298], [4.17002, 4.020136, 35.880259], [4.169393, 4.020812, 43.89622], [5.4624, 5.4629, 21.850256], [5.461773, 5.463576, 29.866217], [5.461146, 5.464252, 37.882178], [5.460519, 5.464928, 45.898139], [2.72727, 2.728656, 29.862856], [2.726643, 2.729332, 37.878817], [2.726016, 2.730008, 45.894778], [5.462451, 5.463129, 23.856637], [5.461824, 5.463805, 31.872598], [5.461197, 5.464481, 39.888559], [2.727451, 2.728129, 23.856637], [2.726824, 2.728805, 31.872598], [2.726197, 2.729481, 39.888559], [2.735, 2.735, -0.0], [5.462137, 5.463467, 27.864618], [5.46151, 5.464143, 35.880579], [5.460883, 5.464819, 43.89654], [2.727137, 2.728467, 27.864618], [2.72651, 2.729143, 35.880579], [2.725883, 2.729819, 43.89654], [2.727271, 5.463163, 25.864429], [2.726644, 5.463839, 33.88039], [2.726017, 5.464515, 41.896351], [5.462243, 2.728142, 25.864483], [5.461616, 2.728818, 33.880444], [5.460989, 2.729494, 41.896405], [2.72763, 5.463096, 21.848845], [2.727003, 5.463772, 29.864806], [2.726376, 5.464448, 37.880767], [2.725749, 5.465124, 45.896728], [5.462032, 2.728792, 29.864752], [5.461405, 2.729468, 37.880713], [5.460778, 2.730144, 45.896674]]}, "structure_after_relaxing_A": {"symbols": ["O", "O", "O", "O", "O", "O", "O", "O", "O", "O", "O", "O", "O", "O", "O", "O", "O", "O", "O", "O", "O", "O", "O", "O", "O", "O", "O", "O", "O", "O", "O", "O", "O", "Ta", "Ta", "Ta", "Nb", "Nb", "Nb", "Nb", "Nb", "Nb", "Nb", "Nb", "Ag", "Ag", "Ag", "Ag", "Ag", "Ag", "Ag", "Ag", "Ag", "Ag", "Ag", "O", "O", "O", "O", "O", "O", "O", "O", "O", "O", "O", "O", "O", "O", "O", "O", "O", "O", "O", "O", "O", "O", "O", "O", "O", "O", "O", "O", "O", "O", "O", "O", "O", "O", "O", "O", "O", "O", "O", "Ta", "Ta", "Ta", "Sb", "Sb", "Sb", "Sb", "Sb", "Sb", "Sb", "Sb", "Sb", "Sb", "K", "K", "K", "K", "K", "K", "K", "K", "K", "K", "K", "K", "K"], "cell": [[5.47, 0.0, 0.0], [0.0, 5.47, 0.0], [-0.00943, -0.004843, 47.90452]], "positions": [[1.189288, 1.532823, 47.844036], [1.102079, 1.624955, 7.772806], [1.091912, 1.624365, 15.72366], [3.838183, 1.104078, 8.11917], [3.818657, 1.081878, 16.020176], [1.521285, 4.2575, 47.840497], [1.62644, 4.360803, 7.773664], [1.625088, 4.355003, 15.751241], [4.362545, 3.839925, 8.120028], [4.365353, 3.823897, 16.067118], [0.139584, 0.020006, 1.993087], [0.231252, 0.05259, 9.930152], [0.163921, 0.084127, 17.868567], [2.575946, 2.759762, 1.983454], [2.496307, 2.78699, 9.933836], [2.547178, 2.719769, 17.880172], [1.096853, 1.616075, 4.117256], [1.096764, 1.627099, 12.093077], [1.12032, 1.607611, 20.045825], [3.796584, 1.055608, 3.842856], [3.832645, 1.099368, 11.746182], [3.852935, 1.112282, 19.751868], [1.636492, 4.352677, 4.118971], [1.629291, 4.362953, 12.093069], [1.631695, 4.369689, 19.855317], [4.40902, 3.790778, 3.840518], [4.365172, 3.835221, 11.746174], [4.368033, 3.828877, 19.782186], [5.248309, 5.40544, 5.96921], [5.230684, 5.40973, 13.909099], [2.949321, 2.674872, 5.954906], [2.965628, 2.675331, 13.905415], [2.84128, 2.766539, 21.869983], [0.010985, 0.003141, 0.009686], [5.467312, 5.46744, 7.946417], [5.460111, 5.462183, 15.891629], [2.732312, 2.73244, 7.946417], [2.732087, 2.721872, 15.888625], [5.434162, 5.573286, 3.97996], [5.465968, 5.46616, 11.919626], [5.377032, 5.455201, 19.85514], [2.771685, 2.838986, 3.973541], [2.730968, 2.73116, 11.919626], [2.626424, 2.761449, 19.866611], [2.693696, 5.471408, 1.976333], [2.728794, 5.414725, 9.93517], [2.702418, 5.456441, 17.868362], [0.038803, 2.734124, 1.975477], [0.002048, 2.682055, 9.935626], [-0.024122, 2.674391, 17.89779], [2.69943, 0.080649, 5.961278], [2.733141, 0.047595, 13.904081], [5.499819, 2.812548, 5.960581], [5.459888, 2.780266, 13.903625], [5.421573, 2.731731, 21.881639], [1.42381, 1.30525, 23.837062], [1.370226, 1.357632, 31.872334], [1.361523, 1.368425, 39.884496], [4.159001, 1.440242, 23.874772], [4.097967, 1.372189, 31.872662], [4.089625, 1.367306, 39.891498], [3.918327, 1.19123, 0.074453], [1.285108, 4.024936, 23.82878], [1.355681, 4.085421, 31.872535], [1.362682, 4.096189, 39.884255], [4.008311, 4.180203, 23.929605], [4.083422, 4.099978, 31.872862], [4.090413, 4.095371, 39.891298], [4.26884, 3.925389, 0.071268], [5.481151, 5.473129, 25.876577], [5.461874, 5.464034, 33.878979], [5.471574, 5.467623, 41.894681], [2.701431, 2.724965, 25.873234], [2.726378, 2.728955, 33.88234], [2.713422, 2.733915, 41.895332], [1.282965, 1.440249, 27.885008], [1.283001, 1.43815, 35.880898], [1.421642, 1.306194, 43.907973], [4.017864, 1.291246, 27.865826], [4.017501, 1.285627, 35.880413], [4.157294, 1.432409, 43.870458], [1.432723, 4.173201, 27.879328], [1.43552, 4.172659, 35.880745], [1.298083, 4.03955, 43.909949], [4.165254, 4.024928, 27.860673], [4.17002, 4.020136, 35.880259], [4.028662, 4.165434, 43.872645], [5.39933, 5.417122, 21.861728], [5.456583, 5.464045, 29.869495], [5.461146, 5.464252, 37.882178], [5.420205, 5.469263, 45.894858], [2.731189, 2.731977, 29.867282], [2.726643, 2.729332, 37.878817], [2.771456, 2.729391, 45.896742], [5.450096, 5.465543, 23.865521], [5.461824, 5.463805, 31.872598], [5.462269, 5.466692, 39.887721], [2.725738, 2.7379, 23.866489], [2.726824, 2.728805, 31.872598], [2.72582, 2.731783, 39.886971], [2.730645, 2.735353, 0.0009], [5.461039, 5.467126, 27.870803], [5.46151, 5.464143, 35.880579], [5.459071, 5.470094, 43.895697], [2.723609, 2.73166, 27.871958], [2.72651, 2.729143, 35.880579], [2.728593, 2.734543, 43.891535], [2.721573, 5.471497, 25.884005], [2.726644, 5.463839, 33.88039], [2.726057, 5.469779, 41.893722], [5.457591, 2.733233, 25.874265], [5.461616, 2.728818, 33.880444], [5.460853, 2.734809, 41.893654], [2.698679, 5.497153, 21.89787], [2.726145, 5.466267, 29.868888], [2.726376, 5.464448, 37.880767], [2.725992, 5.475135, 45.868498], [5.460504, 2.731342, 29.868691], [5.461405, 2.729468, 37.880713], [5.462992, 2.743131, 45.867879]]}}, "run_times": ["r²SCAN relaxation of a strained layer in the DFT code, 4 runs (20 atoms): 29 to 98 s each on 16 vCPUs (AMD EPYC, Intel Xeon).", "r²SCAN bands and permittivity of a strained layer in the DFT code, 2 runs (20 atoms): 122 to 133 s each on 16 vCPUs (Intel Xeon).", "r²SCAN, HSE06, dielectric-dependent hybrid and spin–orbit levels of a strained layer in the DFT code, 2 runs (20 atoms): 182 to 222 s each on 16 vCPUs (Intel Xeon).", "r²SCAN relaxation of the superlattice (120 atoms): 407 s on 16 vCPUs (Intel Xeon)."]}